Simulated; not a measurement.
{"formula": "Hf5Co4Zn", "space_group": "P4/mmm", "property": "magnetic moments under pressure", "method": {"name": "r²SCAN, from cells of slightly less and more volume with the shape and atoms relaxed, at 0 K", "program": "dft", "known_error": "In our tests of r²SCAN on three strongly magnetic metals, the net moment's fall with pressure was within 12% of the measured one in two of them, but three times too small in YFe₂, and in 29 crystals whose d ln m/d ln V was 1 or more, another meta-GGA found no magnetic order in half, and typically differed by a factor of two in the rest."}, "notes": ["The values leave out spin–orbit coupling.", "The remaining notes are on the crystal's structure and ground state.", "r²SCAN puts the magnetic metals Cr, Fe and Co too low in energy beside many of their compounds, so one that has been made can seem unstable, most of all where that element is among its competing phases.", "r²SCAN can give a metal moments that are too large, or that the real one lacks, and can choose the wrong order."], "caution": "The crystal's structure or ground state is in some doubt; see the notes after the results.", "values": {"log_moment_slope_with_log_volume": 1.31, "hydrostatic_bulk_modulus_GPa": 144}, "structure": {"cell": {"a": 3.18, "c": 16.109}, "sites": [["Hf", "1a", 0, 0, 0], ["Hf", "2g", 0, 0, 0.1962], ["Hf", "2g", 0, 0, 0.3925], ["Co", "2h", 0.5, 0.5, 0.098], ["Co", "2h", 0.5, 0.5, 0.2957], ["Zn", "1d", 0.5, 0.5, 0.5]], "relaxed_in": "r²SCAN", "starting_structure": "a calculated one from the Alexandria database"}, "ground_state": {"method": "r²SCAN", "program": "dft", "energy_above_hull_meV_per_atom": 10, "magnetic_order": "antiferromagnetic", "kind_of_order_is_decided_in_this_method": false}, "notes_on_the_results": {"notes": ["With 2% less and more volume (steps of 0.02 in ln V), and the shape and atoms relaxed, in the same magnetic order, the pressure changes by +2.99 and −2.76 GPa, which is a bulk modulus of 144 GPa. Each 1% of volume changes a by 0.32% and c by 0.36%.", "The integral of the spin density's size, which is 0.79 μB per atom, changes by −2.64% when squeezed and by +2.60% when stretched, so d ln m/d ln V is 1.31.", "The remaining notes are on the crystal's structure and ground state.", "The magnetic order is undecided, since the lowest states are too close to rank with confidence."]}, "run_times": {"this_property": ["r²SCAN relaxation in a fixed cell, 5 runs (20 atoms, 256 k-points, spin-polarised): from 40 s (2 steps) to 76 s (3 steps) on 16 vCPUs (Intel Xeon), summing to 4.6 min."]}}